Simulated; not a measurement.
{"formula": "Mo2Mn3Si", "space_group": "P6_3/mmc", "property": "relaxed structure and formation energy", "method": {"name": "r²SCAN", "program": "dft", "known_error": "On magnetic metals in our tests, it missed measured formation enthalpies by 0.08 eV per atom and volumes by 2% on average. Its competing phases and elements may have used any of our builds. Put on one zero, their energies agreed within 0.13 meV per atom in nine of ten, but about one magnetic run in fifty ended in another state."}, "notes": ["A learned potential took the relaxation's first steps, and DFT finished it. No distortion of lower symmetry was looked for, except any that an order of spins or orbitals brings, so the crystal may be unstable against one.", "The hull is built from a list of measured and predicted phases of these elements, in the same method. Most of those were relaxed by a learned potential and then loosely by DFT, which in a few left the potential's cell as it was.", "In our tests the cohesive energies of 22 transition metals missed by 0.4 eV per atom on average, and a compound carries its elements' errors in proportion.", "The states at the Fermi level are averaged over about 0.1 eV.", "The formation energy is relative to bcc Mo, antiferromagnetic δ-Mn (lower in r²SCAN than its usual form) and diamond Si.", "Our list of phases has no other structure of this formula, so none was compared.", "r²SCAN can give a metal moments that are too large, or that the real one lacks, and can choose the wrong order."], "caution": "Some of these results are doubtful; see the notes after them.", "values": {"formation_energy_eV_per_atom": -0.155, "energy_above_hull_meV_per_atom": 54, "cohesive_energy_eV_per_atom": 4.42, "band_gap_eV": 0.0, "states_at_fermi_level_per_eV_per_atom": 0.75, "unenhanced_sommerfeld_coefficient_mJ_per_K2_per_mol_of_atoms": 1.77, "density_g_per_cm3": 8.22, "volume_Å3_per_atom": 12.96, "magnetic_order": "antiferromagnetic", "kind_of_order_is_decided_in_this_method": true, "net_moment_μB_per_formula_unit": 0.0, "dimensions_of_bonding": 3, "is_polar": false, "nearest_neighbours_Å": {"Mn–Mn": 2.32, "Mn–Si": 2.42, "Mo–Mn": 2.79}, "neighbours": {"Mo": "9 Mn (6 at 2.79 and 3 at 2.83 Å), 3 Si at 2.82 Å and 4 Mo (1 at 2.85 and 3 at 2.96 Å)", "Mn": "4 Mn (2 at 2.32 and 2 at 2.47 Å), 2 Si at 2.42 Å and 6 Mo (4 at 2.79 and 2 at 2.83 Å) [icosahedron]", "Si": "6 Mn at 2.42 Å and 6 Mo at 2.82 Å [icosahedron]"}, "shortest_distances_of_other_pairs_Å": {"Si–Si": 3.91}, "lowest_mixture_of_other_formulas": [{"formula": "Mo3Si", "space_group": "Pm-3n", "share_of_atoms": 0.444, "formation_energy_eV_per_atom": -0.329, "structure_is_from": "the Materials Project"}, {"formula": "Mn", "share_of_atoms": 0.333}, {"formula": "Mn3Si", "space_group": "I4/mmm", "share_of_atoms": 0.222, "formation_energy_eV_per_atom": -0.283, "structure_is_from": "our own calculations"}], "energy_above_that_mixture_meV_per_atom": 54}, "structure": {"cell": {"a": 4.789, "c": 7.828}, "sites": [["Mo", "4f", "1/3", "2/3", 0.0682], ["Mn", "6h", 0.8281, 0.6562, 0.25], ["Si", "2a", 0, 0, 0]], "relaxed_in": "r²SCAN", "before_relaxation": {"source": "a guess, made by putting other elements into another crystal's structure, and relaxing or resizing it with learned potentials", "space_group": "P6_3/mmc", "cell": {"a": 4.758, "c": 7.845}, "sites": [["Mo", "4f", "1/3", "2/3", 0.0611], ["Mn", "6h", 0.8288, 0.6576, 0.25], ["Si", "2a", 0, 0, 0]]}}, "notes_on_the_results": {"notes": ["The relaxed crystal is itself among the listed phases, one built by analogy with a form of Mo₂Ni₃Si.", "In its magnetic order, a distortion shifts atoms by up to 0.04 Å, which is averaged out in the structure that is given."]}, "run_times": {"relaxation_and_ground_state": ["The learned potential PET-OMat, first guess at the structure, which DFT may not use (12 atoms): 11 s on 4 vCPUs (AMD EPYC).", "r²SCAN single point, 7 runs (12 atoms): from 7 s (320 k-points, light settings) to 21 s (320 k-points, spin-polarised, light settings) on 4 vCPUs, summing to 96 s.", "r²SCAN single point, 18 runs (spin-polarised): from 7 s (12 atoms, 320 k-points, light settings) to 23 s (24 atoms, 300 k-points) on 16 vCPUs, summing to 3.6 min.", "r²SCAN relaxation, 6 runs (spin-polarised): from 7 s to 42 s (both of those: 12 atoms, 320 k-points, 6 steps) on 16 vCPUs, summing to 2.2 min.", "r²SCAN single point (12 atoms, 320 k-points, spin-polarised, light settings): 24 s on 4 vCPUs (AMD EPYC).", "r²SCAN single point with band energies (24 atoms, 300 k-points, bands at 158 k-points, spin-polarised): 2.4 min on 16 vCPUs (Intel Xeon).", "Together these used 2.4 vCPU-hours."]}}